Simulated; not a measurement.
{"formula": "K2SeS2O6", "space_group": "P2_1/c", "property": "relaxed structure and formation energy", "method": {"name": "r²SCAN", "program": "dft", "known_error": "On oxides and halides in our tests, it missed measured formation enthalpies by 0.07 eV per atom and volumes by 1% on average. Its competing phases and elements may have used any of our builds. Put on one zero, their energies agreed within 0.13 meV per atom in nine of ten, but about one magnetic run in fifty ended in another state."}, "notes": ["A learned potential took the relaxation's first steps, and DFT finished it. No distortion of lower symmetry was looked for, except any that an order of spins or orbitals brings, so the crystal may be unstable against one.", "The hull is built from a list of measured and predicted phases of these elements, in the same method. Most of those were relaxed by a learned potential and then loosely by DFT, which in a few left the potential's cell as it was.", "A label such as K1 counts that element's sites, in the structure's order.", "Our list of phases has no other structure of this formula, so none was compared.", "The gap in r²SCAN is typically 20 to 30% too narrow, by our tests."], "values": {"formation_energy_eV_per_atom": -1.582, "energy_above_hull_meV_per_atom": 57, "cohesive_energy_eV_per_atom": 4.05, "band_gap_eV": 3.51, "gap_is_direct": true, "least_direct_gap_eV": 3.51, "density_g_per_cm3": 2.58, "volume_Å3_per_atom": 18.57, "magnetic_order": "none", "dimensions_of_bonding": 3, "is_polar": false, "nearest_neighbours_Å": {"S–O": 1.45, "Se–S": 2.28, "K–O": 2.67}, "neighbours": {"K1": "8 O (7 at 2.67 to 2.91 and 1 at 3.27 Å) [1 more O at 3.40 Å]", "K2": "6 O at 2.68 to 2.83 Å", "Se": "2 S at 2.28 and 2.29 Å (97° apart)", "S1 and S2": "3 O at 1.45 to 1.47 Å and 1 Se at 2.28 to 2.29 Å", "O1": "1 S at 1.46 Å and 3 K (1 at 2.82, 1 at 2.83 and 1 at 3.27 Å)", "O2 and O3": "1 S at 1.46 Å and 2 K at 2.67 to 2.91 Å", "O4 and O5": "1 S at 1.46 to 1.47 Å and 3 K at 2.76 to 2.91 Å", "O6": "1 S at 1.45 Å and 1 K at 2.68 Å"}, "shortest_distances_of_other_pairs_Å": {"K–S": 3.39, "K–K": 3.9}, "lowest_mixture_of_other_formulas": [{"formula": "K2S2O7", "space_group": "C2/c", "share_of_atoms": 0.667, "formation_energy_eV_per_atom": -1.808, "structure_is_from": "the Materials Project"}, {"formula": "K2SO4", "space_group": "Pnma", "share_of_atoms": 0.212, "formation_energy_eV_per_atom": -2.047, "structure_is_from": "the Materials Project"}, {"formula": "Se", "share_of_atoms": 0.091}, {"formula": "S", "share_of_atoms": 0.03}], "energy_above_that_mixture_meV_per_atom": 57}, "measured": ["Measured at an unlisted temperature: a = 9.503 Å, b = 5.937 Å, c = 15.313 Å and β = 110.42° (Foust and Janickis, Inorganic Chemistry 19, 1063, 1980; COD 4344291). The relaxed volume is 0.9% larger. In the measured cell, the relaxed fractional coordinates put every atom within 0.11 Å of its measured place.", "Measured: density 2.57 g/cm³ (X-ray diffraction).", "Measured: density 2.56 g/cm³ (monoclinic).", "Measured: volume 18.40 Å³/atom (diffraction)."], "structure": {"cell": {"a": 9.602, "b": 5.985, "c": 15.143, "beta": 110.14}, "sites": [["K", "4e", 0.0522, 0.2201, 0.1846], ["K", "4e", 0.2765, 0.2286, 0.9699], ["Se", "4e", 0.3686, 0.6686, 0.6991], ["S", "4e", 0.1523, 0.7104, 0.0893], ["S", "4e", 0.3061, 0.7413, 0.8286], ["O", "4e", 0.0345, 0.7293, 0.6254], ["O", "4e", 0.1521, 0.6638, 0.5069], ["O", "4e", 0.1663, 0.0302, 0.58], ["O", "4e", 0.2093, 0.5563, 0.8337], ["O", "4e", 0.2286, 0.5439, 0.3128], ["O", "4e", 0.4478, 0.7429, 0.9051]], "relaxed_in": "r²SCAN", "before_relaxation": {"source": "a measured one from the Crystallography Open Database", "space_group": "P2_1/c", "cell": {"a": 9.503, "b": 5.937, "c": 15.313, "beta": 110.42}, "sites": [["K", "4e", 0.0531, 0.2219, 0.1809], ["K", "4e", 0.2793, 0.2352, 0.9673], ["Se", "4e", 0.374, 0.6681, 0.7009], ["S", "4e", 0.1613, 0.7092, 0.0905], ["S", "4e", 0.3089, 0.7398, 0.8265], ["O", "4e", 0.0397, 0.7315, 0.6229], ["O", "4e", 0.1642, 0.6642, 0.5102], ["O", "4e", 0.1764, 0.0301, 0.5819], ["O", "4e", 0.2094, 0.5579, 0.8297], ["O", "4e", 0.2342, 0.5442, 0.313], ["O", "4e", 0.4502, 0.7345, 0.9022]]}}, "notes_on_the_results": {"notes": ["The formation energy is relative to bcc K, trigonal Se, orthorhombic S₈ and O₂ molecules.", "The relaxed crystal is itself among the listed phases, one from the Materials Project, and the Materials Project or the COD lists a sample in its space group.", "No moments survive from a start with parallel spins.", "The band gap is direct, at the zone-boundary point k = (0.5, 0, 0). Here k is in the reciprocal axes of the conventional cell."]}, "run_times": {"relaxation_and_ground_state": ["The learned potential PET-MAD, first guess at the structure, which DFT may not use (44 atoms): 16 s on 4 vCPUs (AMD EPYC).", "r²SCAN single point, 2 runs (44 atoms): 16 s (12 k-points, spin-polarised) and 21 s (48 k-points) on 16 vCPUs (AMD EPYC).", "r²SCAN relaxation (44 atoms, 12 k-points, 8 steps): 27 s on 16 vCPUs (AMD EPYC).", "r²SCAN single point with band energies, 3 runs (44 atoms, 12 k-points): from 19 s (bands at 34 k-points) to 37 s (bands at 48 k-points) on 16 vCPUs (AMD EPYC), summing to 80 s.", "Together these used 39 vCPU-minutes."]}}